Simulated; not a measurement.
{"formula": "K2CdSbH", "space_group": "P2_1/m", "property": "Bader charges", "method": {"name": "r²SCAN+rVV10, with Bader's analysis of the density", "program": "our DFT code", "known_error": "In our tests on over 100 crystals, our DFT code's and VASP's mean charges of an element differed by 0.01 e in the median, and by about 0.3 e at most, in perchlorates, where our DFT code's match a calculation with all the electrons."}, "notes": ["A Bader charge is not an oxidation state: in a salt it's usually smaller, and in an alloy it also counts how the atoms share the space.", "Our own script averages the atoms' charges, and gives any maximum of the density on a bond between two like atoms of a non-metal or metalloid to those atoms.", "The values leave out spin–orbit coupling.", "The remaining notes are on the crystal's structure and ground state.", "The gap in r²SCAN+rVV10 is typically 20 to 30% too narrow, by our tests."], "values": {"mean_charges_e": {"K": 0.76, "Cd": 0.29, "Sb": -1.23, "H": -0.58}, "mean_basin_volumes_Å3": {"K": 23.8, "Cd": 24.6, "Sb": 50.3, "H": 18.1}}, "structure": {"cell": {"a": 7.424, "b": 4.794, "c": 8.306, "beta": 107.92}, "sites": [["K", "2e", 0.1242, 0.25, 0.3682], ["K", "2e", 0.2511, 0.25, 0.9509], ["Cd", "2e", 0.5795, 0.25, 0.6773], ["Sb", "2e", 0.6364, 0.25, 0.3273], ["H", "2e", 0.8307, 0.25, 0.8356]], "relaxed_in": "r²SCAN+rVV10", "starting_structure": "a calculated one from the Alexandria database"}, "ground_state": {"method": "r²SCAN+rVV10", "program": "our DFT code", "energy_above_hull_meV_per_atom": 2, "magnetic_order": "none"}, "run_times": {"this_property": ["Our DFT code, r²SCAN+rVV10 single point with Bader charges (10 atoms, 140 k-points): 12 s on 16 vCPUs (Intel Xeon)."]}}